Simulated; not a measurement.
{"formula": "C17H12O3S", "space_group": "P2_1", "property": "orbital make-up of the electronic states", "method": {"name": "r²SCAN+rVV10, with Löwdin's projections of the states", "program": "our DFT code", "known_error": "In our tests on 61 crystals, our DFT code and VASP agreed within 0.05 eV on a centre and 1 point on a share nine times in ten, but another choice of orbitals often changes a share by 10 to 60% of itself, and typically moves a centre by 0.1 eV, or by 0.3 for an early metal's d and 0.7 for a metal's p."}, "notes": ["Our DFT code projects the states on free atoms' orbitals, made orthogonal by Löwdin's method, and our own script averages over energy, so counts and shares are approximate.", "A shell's centre is the mean energy of the middle 80% of its filled states, over all its element's atoms, and its marks are the means around their 10% and 90% points. Its count includes its share of the bonds, so a formally empty shell has one too.", "Energies are from the valence-band top, and states are counted down to −12 eV. A shell may have gaps between its marks, so its centre is a mean and needn't be a level. Weight in a distant band can pull a mark far out, and the centre too.", "The shares of the highest filled and the lowest empty state are means over any states that are degenerate with them. Those within 0.3 eV can differ, since a flatter band nearby can outweigh that state.", "The rest of the states lies in shells that aren't named, such as most elements' outer s, or in no orbital, as between the atoms."], "caution": "Some of these results are doubtful; see the notes after them.", "structure": {"cell": {"a": 10.794, "b": 5.38, "c": 11.258, "beta": 100.22}, "sites": [["C", "2a", 0.0212, 0.0132, 0.2599], ["C", "2a", 0.0783, 0.3605, 0.7006], ["C", "2a", 0.1164, 0.4337, 0.5854], ["C", "2a", 0.1357, 0.1653, 0.7657], ["C", "2a", 0.2115, 0.2821, 0.5392], ["C", "2a", 0.2244, 0, 0.7166], ["C", "2a", 0.238, 0.0363, 0.9992], ["C", "2a", 0.2507, 0.3523, 0.4329], ["C", "2a", 0.2568, 0.8257, 0.0725], ["C", "2a", 0.262, 0.0699, 0.6014], ["C", "2a", 0.3328, 0.2148, 0.0066], ["C", "2a", 0.3384, 0.2094, 0.3873], ["C", "2a", 0.3503, 0.9276, 0.5552], ["C", "2a", 0.369, 0.7953, 0.1527], ["C", "2a", 0.3882, -0.0035, 0.4483], ["C", "2a", 0.4464, 0.1822, 0.0847], ["C", "2a", 0.4645, 0.9724, 0.1588], ["H", "2a", 0.0068, 1.0268, 0.1617], ["H", "2a", 0.0241, 0.197, 0.3006], ["H", "2a", 0.1137, 0.9279, 0.2902], ["H", "2a", 0.1839, 0.6852, 0.0659], ["H", "2a", 0.2101, 0.5179, 0.3867], ["H", "2a", 0.3176, 0.3803, 0.9511], ["H", "2a", 0.3671, 0.2608, 0.3032], ["H", "2a", 0.3692, 0.5731, 0.7639], ["H", "2a", 0.3852, 0.6327, 0.2101], ["H", "2a", 0.3892, 0.7625, 0.6028], ["H", "2a", 0.457, 0.8855, 0.4127], ["H", "2a", 0.4796, 0.8203, 0.9106], ["O", "2a", 0.074, 0.6227, 0.5326], ["O", "2a", 0.2625, 0.8072, 0.7698], ["O", "2a", 0.4281, 0.4342, 0.7613], ["S", "2a", 0.0912, 0.0833, 0.9034]], "relaxed_in": "r²SCAN+rVV10", "starting_structure": "a measured one from the Crystallography Open Database"}, "values": {"filled_shells": {"C 2p": {"electrons_per_atom": 2.7, "centre_eV": -5.22, "lower_mark_eV": -9.6, "upper_mark_eV": -1.5}, "H 1s": {"electrons_per_atom": 0.6, "centre_eV": -6.01, "lower_mark_eV": -10.1, "upper_mark_eV": -3.5}, "O 2p": {"electrons_per_atom": 4.6, "centre_eV": -4.36, "lower_mark_eV": -8.3, "upper_mark_eV": -1.2}, "S 3p": {"electrons_per_atom": 3.9, "centre_eV": -3.06, "lower_mark_eV": -7.2, "upper_mark_eV": -0.2}}, "shares_within_0.3_eV_of_the_valence_band_top_percent": {"C 2p": 53, "S 3p": 30, "O 2p": 14, "H 1s": 1, "the rest": 2}, "shares_within_0.3_eV_of_the_conduction_band_bottom_percent": {"C 2p": 64, "O 2p": 29, "S 3p": 3, "H 1s": 1, "the rest": 3}, "shares_of_the_highest_filled_state_percent": {"C 2p": 48, "S 3p": 38, "O 2p": 11, "H 1s": 2, "the rest": 2}, "shares_of_the_lowest_empty_state_percent": {"C 2p": 65, "O 2p": 28, "S 3p": 4, "H 1s": 1, "the rest": 2}}, "ground_state": {"method": "r²SCAN+rVV10", "program": "our DFT code", "energy_above_hull_meV_per_atom": 214, "magnetic_order": "none"}, "notes_on_the_results": {"notes": ["What a shell has below the lowest energy that is counted, as in the 2s bands of N, O and F, is left out, so its count can be short. That limit may run through a band here, so the marks and centres of H 1s may depend on it.", "The remaining notes are on the crystal's structure and ground state.", "In our tests on crystals of molecules, so narrow a gap in r²SCAN+rVV10 was typically 25 to 40% narrower than HSE06's, which may itself be too narrow."]}, "run_times": {"this_property": ["Our DFT code, r²SCAN+rVV10 single point with density of states (66 atoms, 45 k-points, 330-point k-mesh for the density of states): 6.7 min on 16 vCPUs (Intel Xeon)."]}}